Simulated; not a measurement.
{"formula": "Nd2Ni5B4", "space_group": "C2/m", "property": "optical response and colour of a metal", "method": {"name": "r²SCAN", "program": "our DFT code", "known_error": "In our tests on 21 metals, its reflectance near 633 nm missed the measured one by 4 percentage points in the median, but by 19 to 28 in copper, TiN and AuAl₂, and in an earlier test by 38 in VN."}, "notes": ["The spectrum is that of independent particles, without local fields or spin–orbit coupling. The free electrons' damping isn't calculated, but taken as 0.1 eV. The transitions between bands are smeared by 0.1 eV, and their lifetimes, which would smooth peaks and dips, are left out.", "A reflectance is a flat surface's at normal incidence, and the colour is that of its mirror reflection in daylight. They and ε are means over polarisations. The film is free-standing and has that mean ε, and the sunlight is AM1.5G. The sphere is far smaller than the wavelength, and a value for a range is a mean over photon energy.", "The 4f electrons of Nd are held in the core, so every transition from or to them is missing.", "The lowest plasmon is taken as the first energy at which ε₁ rises through zero with an ε₂ under 2, or under 5 if that zero is sharp. The strongest peak of energy loss can lie far higher. Over 8 eV ε₁ often grazes zero, so the plasmon can be many eV wide, and another zero could have counted. Its energy hasn't been tested against measurement.", "The remaining notes are on the crystal's structure and ground state.", "Nd is calculated as trivalent, with its 4f electrons held in the core, so their moment and levels are left out. Its PAW file is pslibrary's, regenerated with an added f projector that was set by agreement with VASP."], "values": {"unscreened_plasma_energy_of_free_electrons_eV": 3.04, "least_unscreened_plasma_energy_over_polarisations_eV": 2.28, "polarisation_of_plasmon_and_onset": "in the direction in which the crystal conducts best", "lowest_plasmon_eV": 16.09, "interband_onset_eV": null, "reflectance_percent": {"450 nm": 46, "550 nm": 46, "633 nm": 53, "650 nm": 54}, "permittivity_at_633_nm": {"ε1": -1.7, "ε2": 17}, "interband_ε2": {"0.5 eV": 45, "0.75 eV": 39, "1 eV": 32, "1.25 eV": 31, "1.5 eV": 25, "2 eV": 16, "3 eV": 13, "5 eV": 7.2}, "plasmonic_quality_−ε1/ε2_at_633_nm": 0.1, "colour_CIELAB": {"L*": 75, "a*": 3, "b*": 2, "C*": 3}, "sunlight_absorbed_by_an_opaque_piece_percent": 45, "daylight_through_a_10_nm_film_percent": 30, "width_of_hyperbolic_range_eV": 0.0, "absorption_of_a_small_sphere_in_water_um2_per_um3": {"400 to 700 nm": 17, "700 to 1350 nm": 5.2}, "mean_interband_ε2_from_800_to_2500_nm": 34}, "structure": {"cell": {"a": 9.743, "b": 5.074, "c": 6.748, "beta": 125.68}, "sites": [["Nd", "4i", 0.2744, 0, 0.8508], ["Ni", "2a", 0, 0, 0], ["Ni", "8j", 0.0756, 0.2529, 0.3726], ["B", "4i", 0.221, 0, 0.3404], ["B", "4i", 0.4011, 0, 0.3598]], "relaxed_in": "r²SCAN", "starting_structure": "a measured one from the Crystallography Open Database"}, "ground_state": {"method": "r²SCAN", "program": "our DFT code", "energy_above_hull_meV_per_atom": 3, "magnetic_order_without_4f_moments": "none"}, "notes_on_the_results": {"notes": ["The free electrons' plasma energy is 3.04 eV (3.6 at 6° from a, 3.1 along b and 2.3 nearly perpendicular to the ab plane). The plasmon is given for light polarised in the direction in which the crystal conducts best. That polarisation's ε₁ first rises through zero at 0.74 eV, but with an ε₂ of 34 that is too damped to count as a plasmon. The lowest zero that is sharp, or has little loss, is the plasmon at 16.09 eV.", "For light polarised in the direction in which the crystal conducts best, the ε₂ of the transitions between bands is already over 1 at 0.3 eV, the lowest energy that is looked at, so no onset is given. A clear window, in which it stays under 1 just above the plasmon, is looked for only where the plasmon lies under 5 eV.", "At 633 nm, by axis, ε is −4.5 + 17i at 48° from c, −1.4 + 19i along b and 0.63 + 15i at 13° from a. Depending on the polarisation, the reflectance runs from 49 to 55%, a contrast of 7 points by the unrounded values.", "The absorption of a small sphere of it in water has no strong, clear peak between 0.5 and 5 eV, but rises to 57 μm² per μm³ by 5 eV. The sphere's plasmon needs ε₁ near −3.5 and a small ε₂.", "From 1.92 eV to 7.70 eV, ε₁ is negative for one polarisation and positive for another, and that is the widest of several such stretches. But to count as hyperbolic it has to be larger in size than ε₂ in both, and no such range is 0.05 eV wide. Within that stretch it comes nearest at 3.32 eV, where ε is −3.0 + 12i at 11° from a and 1.9 + 9.6i at 24° from c."]}, "run_times": {"this_property": ["Our DFT code, r²SCAN single point with independent-particle optics (11 atoms, 480 k-points, 79 empty bands): 17 min on 16 vCPUs (AMD EPYC)."]}}